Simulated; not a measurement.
{"formula": "C10H8Cu3I3N2S", "space_group": "P-1", "property": "spin–orbit splittings at the band edges", "method": {"name": "r²SCAN with spin–orbit coupling", "program": "dft", "known_error": "In our tests on 11 semiconductors with no atom heavier than tellurium, r²SCAN's split-off energies were typically 5% under the measured ones (in Carrier and Wei, arXiv:cond-mat/0403409), while its gaps are usually too narrow, and its spin splittings have had only one test against measurement (Sakano et al., arXiv:1205.3005)."}, "notes": ["The bands, and so the gap, were made self-consistent with spin–orbit coupling, with no atom moved.", "The crystal has an inversion, which with time reversal keeps every level twofold, so no band's spins are split.", "Coordinates of k are in the reciprocal axes of the conventional cell.", "The remaining notes are on the crystal's structure and ground state.", "r²SCAN binds monovalent Cu in halides too weakly against divalent Cu and the metal, by 0.3 to 0.5 eV for each Cu atom in our tests against measurement. So it makes the real CuCl, CuBr and CuI unstable, and halides with less Cu too stable.", "r²SCAN+rVV10 puts Cu's and Ag's filled d levels too high, so such a compound's gap is typically 0.6 to 1.1 eV too narrow, and can close."], "values": {"r²SCAN_gap_without_the_coupling_eV": 1.21, "r²SCAN_gap_with_the_coupling_eV": 1.17, "valence_top_at": "zone-boundary point k = (0, 0, 0.5)", "conduction_bottom_at": "zone-boundary point k = (0, 0.5, 0.5)", "valence_spin_splitting_meV": 0, "valence_spin_splitting_coefficient_α_eV_Å": 0, "conduction_spin_splitting_meV": 0, "conduction_spin_splitting_coefficient_α_eV_Å": 0}, "structure": {"cell": {"a": 9.6, "b": 9.935, "c": 10.126, "alpha": 61.63, "beta": 62.34, "gamma": 80.67}, "sites": [["N", "2i", 0.0528, 0.3207, 0.361], ["N", "2i", 0.3321, 0.7359, 0.0604], ["H", "2i", 0.0383, 0.3561, 0.1495], ["H", "2i", 0.0844, 0.3059, 0.5559], ["H", "2i", 0.1505, 0.8593, 0.0127], ["H", "2i", 0.2014, 0.6046, 0.9637], ["H", "2i", 0.2487, 0.5505, 0.389], ["H", "2i", 0.2903, 0.1442, 0.1123], ["H", "2i", 0.3218, 0.1006, 0.7988], ["H", "2i", 0.4779, 0.3736, 0.8975], ["Cu", "2i", 0.0841, 0.8786, 0.4903], ["Cu", "2i", 0.3226, 0.9506, 0.5163], ["Cu", "2i", 0.4663, 0.6448, 0.4691], ["C", "2i", 0.0853, 0.4039, 0.1984], ["C", "2i", 0.1109, 0.3755, 0.4249], ["C", "2i", 0.1755, 0.5422, 0.0951], ["C", "2i", 0.2031, 0.5123, 0.3315], ["C", "2i", 0.2347, 0.5957, 0.1646], ["C", "2i", 0.2745, 0.8671, 0.9798], ["C", "2i", 0.3705, 0.9983, 0.8628], ["C", "2i", 0.413, 0.1381, 0.088], ["C", "2i", 0.4671, 0.0028, 0.1809], ["C", "2i", 0.4858, 0.7343, 0.0305], ["S", "2i", 0.3396, 0.8432, 0.3477], ["I", "2i", 0.04, 0.9639, 0.7253], ["I", "2i", 0.2654, 0.416, 0.7247], ["I", "2i", 0.4762, 0.2244, 0.3704]], "relaxed_in": "r²SCAN+rVV10", "starting_structure": "a measured one from the Crystallography Open Database"}, "ground_state": {"method": "r²SCAN+rVV10", "program": "dft", "energy_above_hull_meV_per_atom": 230, "magnetic_order": "none"}, "notes_on_the_results": {"notes": ["Without the coupling, neither edge is a threefold level that lies clear of the other bands, so no split-off energy is given."]}, "run_times": {"this_property": ["r²SCAN single point, 2 runs (54 atoms): 9 s (3×3×3 k-mesh) and 31 s (4×4×4 k-mesh) on 16 vCPUs (AMD EPYC).", "r²SCAN single point with band energies, 2 runs (54 atoms, 3×3×3 k-mesh): 32 s (bands at 44 k-points) and 36 s (bands at 68 k-points) on 16 vCPUs (AMD EPYC).", "r²SCAN+SOC single point with band energies (54 atoms, 3×3×3 k-mesh, with a search for the band edges over many further k-points): 79 s on 16 vCPUs (AMD EPYC).", "Together these used 50 vCPU-minutes."]}}